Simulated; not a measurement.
{"material": "YIr on H-terminated diamond(111)", "family": "contacts to diamond", "design": {"semiconductor": "diamond", "face": "(111)", "contact": "YIr", "termination": "H"}, "name": "YIr on H-terminated diamond(111)", "semiconductor": "diamond", "semiconductor_face": "(111)", "contact": "YIr", "contact_structure": "relaxed from COD 1523282", "contact_space_group": "Pm-3m", "spin": "none, so any magnetic order is left out", "terminating_element": "H", "segregated_element": null, "method": "Periodic cells of alternating semiconductor and contact, each with two interfaces and its own orientation of the contact, which takes the strain. The learned potential PET-MAD chose each cell's endings and arrangement. Our DFT code then relaxed all but the semiconductor's middle in r²SCAN (PAW, 480 eV). A barrier joins r²SCAN's Fermi level to the bulk's HSE06 band edges through the electrostatic potential in that middle, with spin–orbit coupling in the valence edge. It and the interface energy are means of the cell's two interfaces. The interface energy is against the bulk semiconductor and the strained contact, whose strain energy is the learned potential's, at the chemical potentials given, which are in the middle of any range that is left free, and against the pure element for any added atoms. That with no reservoir has each cell at the potentials that favour it least, of those that the two crystals allow. A relaxation has settled once its forces are under 0.12 eV/Å and the next step promises under 0.03 eV, or once they are under 0.35 eV/Å and two steps have gained under 0.03 eV.", "check_against_measurements": {"summary": "This method failed its comparison with measurements on such contacts. Against published hole barriers of 38 contacts on bare or terminated diamond, it was 0.62 eV off (root mean square), and 0.31 eV too high on average. The difference between two contacts or terminations was 0.66 eV off, which ties with the 0.67 eV of predicting none. Compounds and interface energies are unchecked. That comparison came before terminated faces were made to keep their order, and a rerun of most of those cases was no better. The calculated gap is 5.30 eV, against a measured 5.47 (as quoted by Baumann and Nemanich, Journal of Applied Physics 83, 2072, 1998). So these values are this method's, and aren't known to be a real contact's.", "properties": {}}, "notes": ["the interface energy includes the added atoms' binding, against their own gas or crystal, so it can be negative", "every interface is clean and at 0 K; the search lets the outer 3 to 4 Å of each crystal mix, which for a reactive metal can take up most or all of the contact, as that may be only 11 Å thick", "the search is short and can miss the lowest arrangement, and the barriers have no image lowering or band bending", "the k-mesh is shifted to leave out the zone's centre, so states at a band's very edge aren't sampled; a negative barrier means that the Fermi level lies in the band, and its size is rough", "VASP supplied the band edges' small steps from the k-mesh to the true extrema, and the spin–orbit shift", "each face has one terminating atom for each of its outer atoms, and the search favoured arrangements that keep that layer on it under the contact"], "electron_barrier_eV": 3.41, "hole_barrier_eV": 1.88, "hse06_band_gap_eV": 5.3, "interface_energy_J_per_m2": -0.06, "interface_energy_with_no_reservoir_J_per_m2": 0.26, "values_are": "means over the cells", "cells_without_a_result": 0, "barrier_standard_error_eV": 0.1, "barrier_standard_error_is": "from the 0.14 eV by which such a contact's cells usually scatter", "chemical_potentials_against_the_elements_eV": {"C": 0.0, "Y": -0.88, "Ir": -0.88}, "cells": [{"contact_face": "(111)", "contact_strains_percent": [4.2, 4.2], "area_angstrom2": 22.0, "formula": "C80H8Ir5Y6", "electron_barrier_eV": 3.41, "hole_barrier_eV": 1.89, "interface_energy_J_per_m2": -0.06, "k_mesh": [6, 6, 1], "largest_force_eV_per_angstrom": 0.182, "relaxation_settled": true, "thickest_mixed_layer_angstrom": 0.0, "contact_atoms": 11, "contact_atoms_over_3.6_angstrom_from_the_semiconductors": 11, "structure_from_the_learned_potential": {"lattice_angstrom": [[5.035, 0.0, 0.0], [-2.518, 4.361, 0.0], [2.518, -0.783, 35.276]], "species": ["Y", "Ir", "Y", "H", "H", "H", "H", "C", "C", "C", "C", "C", "C", "C", "C", "C", "C", "C", "C", "C", "C", "C", "C", "C", "C", "C", "C", "C", "C", "C", "C", "C", "C", "C", "C", "C", "C", "C", "C", "C", "C", "C", "C", "C", "C", "C", "C", "C", "C", "C", "C", "C", "C", "C", "C", "C", "C", "C", "C", "C", "C", "C", "C", "C", "C", "C", "C", "C", "C", "C", "C", "C", "C", "C", "C", "C", "C", "C", "C", "C", "C", "C", "C", "C", "C", "C", "C", "H", "H", "H", "H", "Y", "Ir", "Y", "Ir", "Y", "Ir", "Y", "Ir"], "cartesian_positions_angstrom": [[0.008, 3.994, -15.818], [0.003, 1.088, -14.891], [2.521, 2.541, -14.004], [0.002, 0.023, -11.609], [2.522, -0.012, -11.617], [1.218, 2.151, -11.607], [-1.204, 2.16, -11.607], [2.518, -0.006, -10.511], [0.001, -0.005, -10.5], [1.257, 2.173, -10.497], [-1.257, 2.175, -10.497], [2.519, 2.901, -10.026], [3.778, 0.719, -10.02], [0.002, 2.903, -10.021], [1.262, 0.719, -10.022], [2.518, 2.902, -8.472], [3.775, 0.723, -8.468], [1.259, 0.721, -8.47], [-0.001, 2.902, -8.469], [2.516, 1.45, -7.96], [0.001, 1.449, -7.96], [1.26, 3.628, -7.957], [-1.26, 3.629, -7.96], [2.518, 1.451, -6.42], [0.002, 1.45, -6.42], [-1.257, 3.631, -6.421], [1.261, 3.63, -6.418], [3.779, 2.178, -5.908], [2.519, -0.006, -5.907], [-2.515, 4.355, -5.905], [1.259, 2.177, -5.904], [3.777, 2.178, -4.367], [0.0, -0.0, -4.366], [2.516, -0.001, -4.369], [1.258, 2.177, -4.365], [1.258, 0.725, -3.85], [0.001, 2.907, -3.855], [3.775, 0.723, -3.853], [2.516, 2.906, -3.854], [1.259, 0.727, -2.313], [0.0, 2.907, -2.313], [3.777, 0.727, -2.313], [2.518, 2.907, -2.313], [2.518, 1.454, -1.799], [1.259, 3.634, -1.799], [0.0, 1.454, -1.799], [-1.259, 3.634, -1.799], [2.518, 1.454, -0.257], [1.259, 3.634, -0.257], [0.0, 1.454, -0.257], [-1.259, 3.634, -0.257], [-1.259, 2.18, 0.257], [-2.518, 4.361, 0.257], [1.259, 2.18, 0.257], [0.0, 4.361, 0.257], [-1.259, 2.18, 1.799], [-2.518, 4.361, 1.799], [1.259, 2.18, 1.799], [0.0, 4.361, 1.799], [0.0, 2.907, 2.313], [1.259, 0.727, 2.313], [2.518, 2.907, 2.313], [3.777, 0.727, 2.313], [-0.003, 2.9, 3.852], [1.258, 0.724, 3.851], [2.518, 2.901, 3.85], [3.774, 0.725, 3.85], [1.256, 3.631, 4.365], [-1.259, 3.632, 4.364], [-0.001, 1.447, 4.362], [2.516, 1.448, 4.363], [1.256, 3.628, 5.907], [-0.001, 1.447, 5.904], [-1.258, 3.626, 5.905], [2.517, 1.446, 5.902], [2.518, 4.353, 6.42], [1.258, 2.172, 6.419], [2.517, -0.006, 6.423], [-1.26, 2.172, 6.418], [-2.52, 4.349, 7.968], [1.257, 2.172, 7.966], [-1.261, 2.172, 7.965], [2.517, -0.01, 7.974], [3.779, 0.72, 8.444], [1.254, 0.718, 8.447], [-0.002, 2.894, 8.445], [2.517, 2.895, 8.448], [3.82, 0.737, 9.556], [1.213, 0.735, 9.559], [-0.001, 2.869, 9.556], [2.519, 2.899, 9.556], [2.519, 0.316, 11.965], [0.001, 1.773, 12.86], [2.524, 3.218, 13.786], [2.522, 0.31, 14.666], [0.008, 1.761, 15.659], [2.524, 3.212, 16.621], [2.526, 0.305, 17.581], [0.009, 1.759, 18.575]]}, "structure_relaxed_in_r2scan": {"lattice_angstrom": [[5.035, 0.0, 0.0], [-2.518, 4.361, 0.0], [2.502, -0.824, 35.393]], "species": ["Y", "Ir", "Y", "H", "H", "H", "H", "C", "C", "C", "C", "C", "C", "C", "C", "C", "C", "C", "C", "C", "C", "C", "C", "C", "C", "C", "C", "C", "C", "C", "C", "C", "C", "C", "C", "C", "C", "C", "C", "C", "C", "C", "C", "C", "C", "C", "C", "C", "C", "C", "C", "C", "C", "C", "C", "C", "C", "C", "C", "C", "C", "C", "C", "C", "C", "C", "C", "C", "C", "C", "C", "C", "C", "C", "C", "C", "C", "C", "C", "C", "C", "C", "C", "C", "C", "C", "C", "H", "H", "H", "H", "Y", "Ir", "Y", "Ir", "Y", "Ir", "Y", "Ir"], "cartesian_positions_angstrom": [[0.006, 4.042, -15.886], [0.004, 1.136, -14.984], [2.512, 2.6, -14.102], [0.0, 0.026, -11.616], [2.522, -0.002, -11.612], [1.235, 2.164, -11.61], [-1.224, 2.178, -11.611], [2.517, -0.002, -10.508], [-0.001, -0.001, -10.51], [1.257, 2.179, -10.502], [-1.26, 2.179, -10.503], [2.516, 2.906, -10.024], [3.775, 0.725, -10.018], [-0.002, 2.906, -10.021], [1.258, 0.726, -10.018], [2.515, 2.907, -8.474], [3.772, 0.726, -8.471], [1.255, 0.726, -8.469], [-0.002, 2.904, -8.473], [2.515, 1.455, -7.959], [-0.005, 1.452, -7.962], [1.255, 3.634, -7.963], [-1.26, 3.632, -7.96], [2.515, 1.454, -6.416], [-0.001, 1.452, -6.422], [-1.261, 3.633, -6.419], [1.258, 3.632, -6.421], [3.777, 2.18, -5.905], [2.517, -0.001, -5.908], [-2.52, 4.361, -5.906], [1.255, 2.181, -5.904], [3.776, 2.182, -4.365], [-0.002, 0.002, -4.365], [2.517, 0.001, -4.366], [1.257, 2.182, -4.363], [1.258, 0.729, -3.852], [-0.002, 2.909, -3.853], [3.776, 0.73, -3.853], [2.518, 2.91, -3.855], [1.259, 0.727, -2.313], [0.0, 2.907, -2.313], [3.777, 0.727, -2.313], [2.518, 2.907, -2.313], [2.518, 1.454, -1.799], [1.259, 3.634, -1.799], [0.0, 1.454, -1.799], [-1.259, 3.634, -1.799], [2.518, 1.454, -0.257], [1.259, 3.634, -0.257], [0.0, 1.454, -0.257], [-1.259, 3.634, -0.257], [-1.259, 2.18, 0.257], [-2.518, 4.361, 0.257], [1.259, 2.18, 0.257], [0.0, 4.361, 0.257], [-1.259, 2.18, 1.799], [-2.518, 4.361, 1.799], [1.259, 2.18, 1.799], [0.0, 4.361, 1.799], [0.0, 2.907, 2.313], [1.259, 0.727, 2.313], [2.518, 2.907, 2.313], [3.777, 0.727, 2.313], [-0.0, 2.91, 3.853], [1.258, 0.728, 3.853], [2.517, 2.907, 3.853], [3.776, 0.729, 3.852], [1.26, 3.636, 4.366], [-1.26, 3.635, 4.366], [-0.001, 1.456, 4.365], [2.517, 1.454, 4.367], [1.259, 3.642, 5.907], [0.0, 1.461, 5.906], [-1.259, 3.639, 5.908], [2.516, 1.46, 5.908], [2.518, 4.367, 6.42], [1.258, 2.189, 6.422], [2.518, 0.006, 6.42], [-1.259, 2.186, 6.422], [-2.518, 4.368, 7.967], [1.258, 2.187, 7.97], [-1.259, 2.189, 7.969], [2.518, 0.006, 7.972], [3.776, 0.734, 8.456], [1.258, 0.733, 8.458], [0.0, 2.914, 8.462], [2.517, 2.915, 8.458], [3.804, 0.742, 9.563], [1.233, 0.741, 9.565], [0.004, 2.889, 9.568], [2.516, 2.916, 9.562], [2.542, 0.279, 12.034], [0.014, 1.742, 12.915], [2.53, 3.197, 13.815], [2.522, 0.296, 14.716], [0.002, 1.753, 15.697], [2.52, 3.208, 16.66], [2.519, 0.303, 17.624], [-0.001, 1.76, 18.606]]}}, {"contact_face": "(111)", "contact_strains_percent": [4.2, 4.2], "area_angstrom2": 22.0, "formula": "C72H8Ir5Y6", "electron_barrier_eV": 3.41, "hole_barrier_eV": 1.88, "interface_energy_J_per_m2": -0.06, "k_mesh": [6, 6, 1], "largest_force_eV_per_angstrom": 0.177, "relaxation_settled": true, "thickest_mixed_layer_angstrom": 0.0, "contact_atoms": 11, "contact_atoms_over_3.6_angstrom_from_the_semiconductors": 11, "structure_from_the_learned_potential": {"lattice_angstrom": [[5.035, 0.0, 0.0], [-2.518, 4.361, 0.0], [1.205, 0.425, 33.0]], "species": ["Y", "Ir", "Y", "H", "H", "H", "H", "C", "C", "C", "C", "C", "C", "C", "C", "C", "C", "C", "C", "C", "C", "C", "C", "C", "C", "C", "C", "C", "C", "C", "C", "C", "C", "C", "C", "C", "C", "C", "C", "C", "C", "C", "C", "C", "C", "C", "C", "C", "C", "C", "C", "C", "C", "C", "C", "C", "C", "C", "C", "C", "C", "C", "C", "C", "C", "C", "C", "C", "C", "C", "C", "C", "C", "C", "C", "C", "C", "C", "C", "H", "H", "H", "H", "Y", "Ir", "Y", "Ir", "Y", "Ir", "Y", "Ir"], "cartesian_positions_angstrom": [[1.305, 2.156, -13.582], [3.814, 0.707, -12.662], [-1.216, 3.615, -11.777], [3.772, 0.725, -9.562], [0.048, 2.875, -9.559], [2.471, 2.885, -9.562], [1.255, 0.774, -9.561], [3.774, 0.727, -8.454], [0.001, 2.906, -8.446], [1.256, 0.731, -8.447], [2.512, 2.906, -8.448], [-1.262, 3.636, -7.978], [2.516, 1.453, -7.968], [1.258, 3.637, -7.965], [-0.003, 1.452, -7.965], [-1.262, 3.634, -6.422], [1.257, 3.632, -6.418], [2.515, 1.451, -6.42], [-0.003, 1.455, -6.417], [1.256, 2.18, -5.904], [3.774, 2.18, -5.908], [5.031, 0.0, -5.908], [2.516, -0.004, -5.909], [1.258, 2.182, -4.363], [3.777, 2.182, -4.368], [2.518, 0.002, -4.368], [0.002, 0.002, -4.365], [1.26, 0.727, -3.855], [-0.002, 2.91, -3.852], [3.778, 0.728, -3.853], [2.519, 2.909, -3.854], [1.259, 0.727, -2.313], [0.0, 2.907, -2.313], [3.777, 0.727, -2.313], [2.518, 2.907, -2.313], [2.518, 1.454, -1.799], [1.259, 3.634, -1.799], [0.0, 1.454, -1.799], [-1.259, 3.634, -1.799], [2.518, 1.454, -0.257], [1.259, 3.634, -0.257], [0.0, 1.454, -0.257], [-1.259, 3.634, -0.257], [-1.259, 2.18, 0.257], [-2.518, 4.361, 0.257], [1.259, 2.18, 0.257], [0.0, 4.361, 0.257], [-1.259, 2.18, 1.799], [-2.518, 4.361, 1.799], [1.259, 2.18, 1.799], [0.0, 4.361, 1.799], [0.0, 2.907, 2.313], [1.259, 0.727, 2.313], [2.518, 2.907, 2.313], [3.777, 0.727, 2.313], [0.001, 2.907, 3.855], [1.261, 0.728, 3.853], [2.518, 2.909, 3.852], [3.779, 0.727, 3.854], [2.52, 1.455, 4.364], [-1.259, 3.634, 4.366], [0.002, 1.452, 4.366], [1.261, 3.634, 4.366], [-1.256, 3.634, 5.907], [2.522, 1.456, 5.907], [0.002, 1.456, 5.907], [1.261, 3.635, 5.905], [2.52, 0.001, 6.415], [-1.255, 2.182, 6.422], [0.002, 0.0, 6.419], [1.262, 2.182, 6.419], [2.516, -0.002, 7.96], [3.775, 2.183, 7.972], [1.261, 2.182, 7.97], [2.519, 4.36, 7.97], [0.0, 2.91, 8.448], [3.774, 0.725, 8.444], [1.262, 0.726, 8.441], [2.519, 2.909, 8.454], [0.003, 2.953, 9.558], [3.736, 0.712, 9.556], [1.311, 0.718, 9.552], [2.529, 2.918, 9.56], [-0.015, 1.132, 11.921], [-0.016, 4.032, 12.819], [2.508, 2.58, 13.742], [-0.01, 1.125, 14.621], [-0.008, 4.031, 15.615], [2.508, 2.576, 16.577], [-0.007, 1.124, 17.538], [-0.008, 4.034, 18.527]]}, "structure_relaxed_in_r2scan": {"lattice_angstrom": [[5.035, 0.0, 0.0], [-2.518, 4.361, 0.0], [1.234, 0.413, 33.357]], "species": ["Y", "Ir", "Y", "H", "H", "H", "H", "C", "C", "C", "C", "C", "C", "C", "C", "C", "C", "C", "C", "C", "C", "C", "C", "C", "C", "C", "C", "C", "C", "C", "C", "C", "C", "C", "C", "C", "C", "C", "C", "C", "C", "C", "C", "C", "C", "C", "C", "C", "C", "C", "C", "C", "C", "C", "C", "C", "C", "C", "C", "C", "C", "C", "C", "C", "C", "C", "C", "C", "C", "C", "C", "C", "C", "C", "C", "C", "C", "C", "C", "H", "H", "H", "H", "Y", "Ir", "Y", "Ir", "Y", "Ir", "Y", "Ir"], "cartesian_positions_angstrom": [[1.291, 2.156, -13.834], [3.811, 0.701, -12.935], [-1.215, 3.602, -12.054], [3.777, 0.722, -9.566], [0.018, 2.89, -9.564], [2.491, 2.893, -9.56], [1.252, 0.745, -9.564], [3.774, 0.723, -8.461], [-0.002, 2.903, -8.457], [1.255, 0.723, -8.457], [2.513, 2.903, -8.453], [-1.261, 3.63, -7.972], [2.515, 1.448, -7.971], [1.255, 3.631, -7.969], [-0.003, 1.45, -7.971], [-1.261, 3.633, -6.421], [1.258, 3.632, -6.42], [2.517, 1.452, -6.423], [-0.003, 1.453, -6.423], [1.257, 2.177, -5.909], [3.774, 2.179, -5.909], [5.033, 0.0, -5.908], [2.516, -0.002, -5.91], [1.255, 2.179, -4.368], [3.774, 2.179, -4.368], [2.516, 0.0, -4.369], [-0.003, -0.004, -4.366], [1.256, 0.725, -3.855], [-0.003, 2.907, -3.854], [3.775, 0.726, -3.854], [2.514, 2.904, -3.854], [1.259, 0.727, -2.313], [0.0, 2.907, -2.313], [3.777, 0.727, -2.313], [2.518, 2.907, -2.313], [2.518, 1.454, -1.799], [1.259, 3.634, -1.799], [0.0, 1.454, -1.799], [-1.259, 3.634, -1.799], [2.518, 1.454, -0.257], [1.259, 3.634, -0.257], [0.0, 1.454, -0.257], [-1.259, 3.634, -0.257], [-1.259, 2.18, 0.257], [-2.518, 4.361, 0.257], [1.259, 2.18, 0.257], [0.0, 4.361, 0.257], [-1.259, 2.18, 1.799], [-2.518, 4.361, 1.799], [1.259, 2.18, 1.799], [0.0, 4.361, 1.799], [0.0, 2.907, 2.313], [1.259, 0.727, 2.313], [2.518, 2.907, 2.313], [3.777, 0.727, 2.313], [-0.004, 2.906, 3.852], [1.257, 0.724, 3.856], [2.515, 2.907, 3.854], [3.772, 0.724, 3.855], [2.515, 1.454, 4.37], [-1.261, 3.63, 4.368], [-0.004, 1.453, 4.364], [1.254, 3.63, 4.368], [-1.262, 3.633, 5.909], [2.514, 1.45, 5.911], [-0.002, 1.452, 5.905], [1.258, 3.633, 5.909], [2.516, -0.004, 6.42], [-1.261, 2.178, 6.42], [-0.003, -0.0, 6.423], [1.254, 2.179, 6.42], [2.519, -0.002, 7.965], [3.777, 2.182, 7.97], [1.263, 2.181, 7.971], [2.521, 4.358, 7.971], [0.002, 2.907, 8.454], [3.778, 0.726, 8.45], [1.261, 0.726, 8.453], [2.52, 2.907, 8.462], [0.002, 2.932, 9.56], [3.752, 0.72, 9.557], [1.287, 0.716, 9.56], [2.52, 2.9, 9.566], [-0.027, 1.143, 12.051], [-0.018, 4.042, 12.929], [2.502, 2.586, 13.83], [-0.007, 1.127, 14.731], [-0.005, 4.032, 15.711], [2.513, 2.577, 16.675], [-0.004, 1.122, 17.638], [-0.001, 4.028, 18.619]]}}], "notes_on_the_results": {"notes": ["the search could add or remove atoms at the chemical potentials given, as if from a reservoir, and the interface energy includes what that gained; had the two crystals been their only source, with pure elements left over, the same cells would give 0.26 J/m², or less if those elements reacted in turn"]}, "run_times": ["structure search with the learned potential PET-MAD, 2 runs (91 to 99 atoms): 803 to 833 s each on 16 vCPUs (AMD EPYC).", "r²SCAN relaxation in our DFT code, 2 runs (91 to 99 atoms): 94 to 108 s each on 16 vCPUs (AMD EPYC).", "r²SCAN single point in our DFT code, 2 runs (91 to 99 atoms): 64 to 286 s each on 16 vCPUs (AMD EPYC, Intel Xeon)."]}